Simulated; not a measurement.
{"formula": "Cu2MgCr4S8", "space_group": "R-3m", "property": "infrared spectrum", "method": {"name": "r²SCAN, from the harmonic vibrations at Γ and the Born charges, with those charges from Berry phases, and with the electronic permittivity in HSE06", "program": "dft", "known_error": "In our tests of r²SCAN on 200 measured infrared and Raman lines of 41 crystals, half of the frequencies were within 1.6% and nine in ten within 7%, soft ones worst, but no intensity was compared with a measurement; none of those tests was on a magnet."}, "notes": ["In our tests HSE06's electronic permittivity was 5% below the measured one in MnO, and 7 to 25% below PBEsol+U's in four oxides.", "By symmetry, the optical modes are 4A1g + 5Eg, seen in Raman spectra alone; 7A2u + 9Eu, seen in infrared spectra alone; and 2A1u + A2g, seen in neither.", "Only a few kinds of bond are examined in naming a mode's motion, so it may also stretch others.", "The lines are at their harmonic, transverse frequencies. Stability away from Γ wasn't calculated. Intensities are areas, averaged over directions and for a mole of the formula as it's written. A relative one has the largest as 100, and is null where symmetry forbids the line. Brackets give the direction of the field that is absorbed. Only the main shares of the kinetic energy are given.", "The remaining notes are on the crystal's structure and ground state.", "r²SCAN can choose the wrong magnetic order, or give one to a crystal that really has none."], "caution": "The crystal's structure or ground state is in some doubt; see the notes after the results.", "values": {"infrared_active_lines": 16, "strongest_line_cm-1": 341, "its_intensity_km_per_mol": 1227, "total_intensity_km_per_mol": 4751, "highest_polar_longitudinal_frequency_cm-1": 420, "lines": [{"frequency_cm-1": 83, "symmetry": "Eg", "relative_intensity": null, "raman_active": true, "kinetic_energy": "Cu 98%"}, {"frequency_cm-1": 84, "symmetry": "Eu (⊥ c)", "relative_intensity": 2, "raman_active": false, "kinetic_energy": "Cu 73%"}, {"frequency_cm-1": 128, "symmetry": "Eu (⊥ c)", "relative_intensity": 11, "raman_active": false, "kinetic_energy": "Cr 45%, S 35%, Mg 18%"}, {"frequency_cm-1": 144, "symmetry": "A1u", "relative_intensity": null, "raman_active": false, "kinetic_energy": "Cr 57%, S 43%"}, {"frequency_cm-1": 153, "symmetry": "A2u (∥ c)", "relative_intensity": 0, "raman_active": false, "kinetic_energy": "Cu 50%, Cr 25%, S 22%"}, {"frequency_cm-1": 167, "symmetry": "A1g", "relative_intensity": null, "raman_active": true, "kinetic_energy": "Cu 83%, S 17%"}, {"frequency_cm-1": 172, "symmetry": "Eu (⊥ c)", "relative_intensity": 18, "raman_active": false, "kinetic_energy": "Cr 44%, Mg 31%, S 25%"}, {"frequency_cm-1": 210, "symmetry": "Eu (⊥ c)", "relative_intensity": 0, "raman_active": false, "kinetic_energy": "Cr 77%, S 23%"}, {"frequency_cm-1": 226, "symmetry": "A2g", "relative_intensity": null, "raman_active": false, "kinetic_energy": "S 100%"}, {"frequency_cm-1": 229, "symmetry": "A2u (∥ c)", "relative_intensity": 12, "raman_active": false, "kinetic_energy": "Cr 59%, S 20%"}, {"frequency_cm-1": 230, "symmetry": "Eu (⊥ c)", "relative_intensity": 23, "raman_active": false, "kinetic_energy": "Cr 37%, S 33%, Mg 26%"}, {"frequency_cm-1": 240, "symmetry": "Eg", "relative_intensity": null, "raman_active": true, "kinetic_energy": "S 99%"}, {"frequency_cm-1": 247, "symmetry": "Eg", "relative_intensity": null, "raman_active": true, "kinetic_energy": "S 100%"}, {"frequency_cm-1": 270, "symmetry": "Eg", "relative_intensity": null, "raman_active": true, "kinetic_energy": "S 99%"}, {"frequency_cm-1": 277, "symmetry": "A1u", "relative_intensity": null, "raman_active": false, "kinetic_energy": "S 57%, Cr 43%"}, {"frequency_cm-1": 281, "symmetry": "A2u (∥ c)", "relative_intensity": 72, "raman_active": false, "kinetic_energy": "S 49%, Cr 45%"}, {"frequency_cm-1": 288, "symmetry": "A1g", "relative_intensity": null, "raman_active": true, "kinetic_energy": "S 93%"}, {"frequency_cm-1": 290, "symmetry": "Eu (⊥ c)", "relative_intensity": 76, "raman_active": false, "kinetic_energy": "S 60%, Cr 39%"}, {"frequency_cm-1": 301, "symmetry": "A2u (∥ c)", "relative_intensity": 0, "raman_active": false, "kinetic_energy": "Cr 74%"}, {"frequency_cm-1": 305, "symmetry": "Eu (⊥ c)", "relative_intensity": 17, "raman_active": false, "kinetic_energy": "S 70%, Cr 19%"}, {"frequency_cm-1": 313, "symmetry": "Eg", "relative_intensity": null, "raman_active": true, "kinetic_energy": "S 100%"}, {"frequency_cm-1": 329, "symmetry": "Eu (⊥ c)", "relative_intensity": 12, "raman_active": false, "kinetic_energy": "Cr 50%, S 49%"}, {"frequency_cm-1": 341, "symmetry": "Eu (⊥ c)", "relative_intensity": 100, "raman_active": false, "kinetic_energy": "S 55%, Cr 44%"}, {"frequency_cm-1": 344, "symmetry": "A2u (∥ c)", "relative_intensity": 1, "raman_active": false, "kinetic_energy": "S 67%, Cr 32%"}, {"frequency_cm-1": 355, "symmetry": "A1g", "relative_intensity": null, "raman_active": true, "kinetic_energy": "S 97%"}, {"frequency_cm-1": 371, "symmetry": "A2u (∥ c)", "relative_intensity": 36, "raman_active": false, "kinetic_energy": "Mg 69%, S 17%"}, {"frequency_cm-1": 393, "symmetry": "A1g", "relative_intensity": null, "raman_active": true, "kinetic_energy": "S 92%", "motion": "stretches Cu–S"}, {"frequency_cm-1": 418, "symmetry": "A2u (∥ c)", "relative_intensity": 4, "raman_active": false, "kinetic_energy": "S 69%, Cr 25%", "motion": "stretches Cu–S"}]}, "structure": {"cell": {"a": 6.999, "c": 17.822}, "sites": [["Cu", "6c", 0, 0, 0.1406], ["Mg", "3a", 0, 0, 0], ["Cr", "3b", 0, 0, 0.5], ["Cr", "9e", 0.5, 0, 0], ["S", "6c", 0, 0, 0.2635], ["S", "18h", 0.1576, 0.8424, 0.5852]], "relaxed_in": "r²SCAN", "starting_structure": "a calculated one from the Materials Project"}, "ground_state": {"method": "r²SCAN", "program": "dft", "energy_above_hull_meV_per_atom": 20, "magnetic_order": "ferromagnetic"}, "notes_on_the_results": {"notes": ["The Born charges, as means over directions and each element's atoms, are 0.50 for Cu, 2.89 for Mg, 2.39 for Cr and −1.68 for S. A line's dipole needn't follow from the mean Born charges, since their principal values run from 1.71 to 4.39 for Cr and from −2.46 to −0.70 for S.", "The remaining notes are on the crystal's structure and ground state.", "Learned potentials relaxed some other structures of this formula and put them higher, and DFT didn't calculate them, so one may still be lower.", "Without a U, the gap in r²SCAN of a compound with moments on an open d shell can be several times too narrow."]}, "run_times": {"this_property": ["r²SCAN finite-difference Γ-point phonons with their ground state (15 atoms, 108 k-points, spin-polarised): 4.5 min on 16 vCPUs (Intel Xeon).", "r²SCAN single point with Berry-phase polarisation, 13 runs (15 atoms, 6×6×6 k-mesh, spin-polarised): 15 to 95 s each on 16 vCPUs, summing to 12 min.", "HSE06 single point (15 atoms, 50 k-points, spin-polarised): 61 s on 16 vCPUs (Intel Xeon).", "HSE06 DFPT permittivity and Born charges with their ground state (15 atoms, 50 k-points, further k-points of its own for the field's response, spin-polarised): 10 min on 32 vCPUs (Intel Xeon).", "Together these used 10 vCPU-hours."]}}